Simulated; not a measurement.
{"formula": "Tm3Mn3Ga2Si", "space_group": "P-62m", "property": "orbital make-up of the electronic states", "method": {"name": "r²SCAN, with Löwdin's projections of the states", "program": "our DFT code", "known_error": "In our tests on 61 crystals, our DFT code and VASP agreed within 0.05 eV on a centre and 1 point on a share nine times in ten, but another choice of orbitals often changes a share by 10 to 60% of itself, and typically moves a centre by 0.1 eV, or by 0.3 for an early metal's d and 0.7 for a metal's p."}, "notes": ["Our DFT code projects the states on free atoms' orbitals, made orthogonal by Löwdin's method, and our own script averages over energy, so counts and shares are approximate.", "A shell's centre is the mean energy of the middle 80% of its filled states, over all its element's atoms, and its marks are the means around their 10% and 90% points. Its count includes its share of the bonds, so a formally empty shell has one too.", "Energies are from the Fermi level, and states are counted down to −12 eV, or −17 for Tm 5d, Ga 4s, Ga 4p and Si 3p. A shell may have gaps between its marks, so its centre is a mean and needn't be a level. Weight in a distant band can pull a mark far out, and the centre too.", "Densities of states are of both spins, and are converged to about 5%, except beside narrow peaks and in dips. Those at the Fermi level are averaged over about 0.1 eV, so beside a steep edge they take in its tail.", "The rest of the states lies in shells that aren't named, such as most elements' outer s, or in no orbital, as between the atoms. Most metals' empty p shells aren't projected on, so their neighbours' counts and shares take in part of that weight.", "The d shell of Tm is wide enough to take in part of the neighbours' states, so its weight in the filled states and at the Fermi level can be too high.", "The remaining notes are on the crystal's structure and ground state.", "Tm is calculated as trivalent, with its 4f electrons held in the core, so their moment and levels are left out. Its PAW file is pslibrary's, regenerated with an added f projector that was set by agreement with VASP.", "r²SCAN can give a metal moments that are too large, or that the real one lacks, and can choose the wrong order.", "r²SCAN's large moments on Mn made several metals' volumes over 5% too large in our tests."], "caution": "The crystal's structure or ground state is in some doubt; see the notes after the results.", "values": {"filled_shells": {"Tm 5d": {"electrons_per_atom": 2.2, "centre_eV": -2.14, "lower_mark_eV": -6.1, "upper_mark_eV": -0.3}, "Mn 3d": {"electrons_per_atom": 5.5, "centre_eV": -3.13, "lower_mark_eV": -4.3, "upper_mark_eV": -1.2}, "Ga 4s": {"electrons_per_atom": 1.2, "centre_eV": -6.49, "lower_mark_eV": -7.5, "upper_mark_eV": -3.4}, "Ga 4p": {"electrons_per_atom": 2.7, "centre_eV": -1.84, "lower_mark_eV": -4.3, "upper_mark_eV": -0.5}, "Si 3p": {"electrons_per_atom": 3.5, "centre_eV": -3.09, "lower_mark_eV": -5.1, "upper_mark_eV": -1.0}}, "states_at_the_fermi_level_per_eV_per_atom": 0.44, "mean_states_per_eV_per_atom_in_ranges_from_the_fermi_level": {"−1.5 to 0 eV": 0.7, "−0.3 to 0 eV": 0.53, "0 to 0.3 eV": 0.35, "0 to 1.5 eV": 0.72}, "shares_at_the_fermi_level_percent": {"Tm 5d": 37, "Mn 3d": 36, "Ga 4p": 13, "Si 3p": 4, "the rest": 10}, "states_at_the_fermi_level_per_eV_per_atom_of_its_element": {"Tm 5d": 0.49, "Mn 3d": 0.47, "Ga 4s": 0.009, "Ga 4p": 0.25, "Si 3p": 0.16}}, "structure": {"cell": {"a": 6.989, "c": 4.079}, "sites": [["Tm", "3f", 0.4168, 0, 0], ["Mn", "3g", 0.7687, 0, 0.5], ["Ga", "2d", "1/3", "2/3", 0.5], ["Si", "1a", 0, 0, 0]], "relaxed_in": "r²SCAN", "starting_structure": "a calculated one from the Materials Project"}, "ground_state": {"method": "r²SCAN", "program": "our DFT code", "energy_above_hull_meV_per_atom": 8, "magnetic_order_without_4f_moments": "antiferromagnetic"}, "notes_on_the_results": {"notes": ["Within 1.5 eV of the Fermi level the density of states, per eV and atom and averaged over about 0.1 eV, is highest (0.97) at +1.45 eV. Within 1.5 eV of the Fermi level it is lowest (0.34) at +0.15 eV.", "The remaining notes are on the crystal's structure and ground state.", "A non-collinear magnetic order, of which none was calculated, is likely to be lower.", "In its magnetic order, a distortion strains the crystal by up to 0.5% and shifts atoms by up to 0.03 Å, which is averaged out in the structure that is given."]}, "run_times": {"this_property": ["Our DFT code, r²SCAN single point with density of states (18 atoms, 135 k-points, 960-point k-mesh for the density of states, spin-polarised): 2.8 min on 16 vCPUs (AMD EPYC)."]}}